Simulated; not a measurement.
{"formula": "Sc3TiC2S2", "space_group": "P3m1", "property": "orbital make-up of the electronic states", "method": {"name": "r²SCAN, with Löwdin's projections of the states", "program": "our DFT code", "known_error": "In our tests on 61 crystals, our DFT code and VASP agreed within 0.05 eV on a centre and 1 point on a share nine times in ten, but another choice of orbitals often changes a share by 10 to 60% of itself, and typically moves a centre by 0.1 eV, or by 0.3 for an early metal's d and 0.7 for a metal's p."}, "notes": ["Our DFT code projects the states on free atoms' orbitals, made orthogonal by Löwdin's method, and our own script averages over energy, so counts and shares are approximate.", "A shell's centre is the mean energy of the middle 80% of its filled states, over all its element's atoms, and its marks are the means around their 10% and 90% points. Its count includes its share of the bonds, so a formally empty shell has one too.", "Energies are from the Fermi level, and states are counted down to −17 eV. A shell may have gaps between its marks, so its centre is a mean and needn't be a level. Weight in a distant band can pull a mark far out, and the centre too.", "Densities of states are of both spins, and are converged to about 5%, except beside narrow peaks and in dips. Those at the Fermi level are averaged over about 0.1 eV, so beside a steep edge they take in its tail.", "The rest of the states lies in shells that aren't named, such as most elements' outer s, or in no orbital, as between the atoms. Most metals' empty p shells aren't projected on, so their neighbours' counts and shares take in part of that weight.", "The d shell of Sc is wide enough to take in part of the neighbours' states, so its weight in the filled states and at the Fermi level can be too high."], "values": {"filled_shells": {"Sc 3d": {"electrons_per_atom": 1.8, "centre_eV": null, "lower_mark_eV": null, "upper_mark_eV": -1.1}, "Ti 3d": {"electrons_per_atom": 2.7, "centre_eV": -3.12, "lower_mark_eV": null, "upper_mark_eV": -0.5}, "C 2p": {"electrons_per_atom": 3.5, "centre_eV": -2.48, "lower_mark_eV": -4.0, "upper_mark_eV": -1.6}, "S 3p": {"electrons_per_atom": 4.8, "centre_eV": -4.45, "lower_mark_eV": -6.0, "upper_mark_eV": -2.5}}, "states_at_the_fermi_level_per_eV_per_atom": 0.31, "mean_states_per_eV_per_atom_in_ranges_from_the_fermi_level": {"−1.5 to 0 eV": 0.17, "−0.3 to 0 eV": 0.21, "0 to 0.3 eV": 0.4, "0 to 1.5 eV": 0.42}, "shares_at_the_fermi_level_percent": {"Sc 3d": 49, "Ti 3d": 39, "C 2p": 5, "S 3p": 4, "the rest": 4}, "states_at_the_fermi_level_per_eV_per_atom_of_its_element": {"Sc 3d": 0.4, "Ti 3d": 0.95, "C 2p": 0.056, "S 3p": 0.05}}, "structure": {"cell": {"a": 3.377, "c": 11.766}, "sites": [["Sc", "1a", 0, 0, 0], ["Sc", "1a", 0, 0, 0.2994], ["Sc", "1b", "1/3", "2/3", 0.5076], ["Ti", "1b", "1/3", "2/3", 0.8006], ["C", "1c", "2/3", "1/3", 0.4051], ["C", "1c", "2/3", "1/3", 0.8908], ["S", "1a", 0, 0, 0.6624], ["S", "1b", "1/3", "2/3", 0.1485]], "relaxed_in": "r²SCAN", "starting_structure": "a calculated one from the Open Quantum Materials Database"}, "ground_state": {"method": "r²SCAN", "program": "our DFT code", "energy_above_hull_meV_per_atom": 98, "magnetic_order": "none"}, "notes_on_the_results": {"notes": ["Part of Sc 3d lies far down, among the s bands, which pull its lower mark down to −9.2 eV, and can pull its centre too, which comes out at −3.26 eV, so neither is given as a value.", "Part of Ti 3d lies far down, among the s bands, which pull its lower mark down to −7.6 eV, so that isn't given as a value.", "Within 1.5 eV of the Fermi level the density of states, per eV and atom and averaged over about 0.1 eV, is highest (0.72) at the upper end of that range. Within 1.5 eV of the Fermi level it is lowest (0.059) at −0.95 eV."]}, "run_times": {"this_property": ["Our DFT code, r²SCAN single point with density of states (8 atoms, 432 k-points, 2,904-point k-mesh for the density of states): 19 s on 16 vCPUs (AMD EPYC)."]}}